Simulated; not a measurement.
{"formula": "Ca4LuO(BO3)3", "space_group": "Cm", "property": "refractive index and optical absorption", "method": {"name": "r²SCAN by independent particles, moved to HSE06's gap, without excitons, local fields, phonons or spin–orbit coupling", "program": "dft", "known_error": "In our tests on 54 crystals with direct gaps over 1.2 eV, it missed the refractive index measured below the gap by 3% on average, while Abbe numbers were about a quarter too high, and absorption near the edge was often only half the measured."}, "notes": ["r²SCAN puts lutetium's filled 4f level too high, so it may form the valence top here or mix into it, where a real crystal's doesn't.", "The onsets share the error of HSE06's gap. In our tests on 19 crystals other than halides to which it gave over 6 eV, HSE06 missed the measured gap, mostly an edge of absorption, by 0.65 eV on average, and was usually too narrow.", "The remaining notes are on the crystal's structure and ground state.", "The gap in r²SCAN is typically 20 to 30% too narrow, by our tests."], "structure": {"cell": {"a": 8.043, "b": 15.949, "c": 3.487, "beta": 101.05}, "sites": [["Ca", "4b", 0, 0.1116, 0], ["Ca", "4b", 0.1177, 0.3172, 0.3208], ["Lu", "2a", 0.3632, 0, 0.6772], ["B", "2a", 0.7293, 0, 0.3715], ["B", "4b", 0.306, 0.1935, 0.752], ["O", "2a", 0.1943, 0, 0.1], ["O", "2a", 0.5545, 0, 0.2754], ["O", "4b", 0.146, 0.1745, 0.5559], ["O", "4b", 0.3158, 0.4253, 0.4194], ["O", "4b", 0.3318, 0.2677, 0.9531], ["O", "4b", 0.4395, 0.1386, 0.7441]], "relaxed_in": "r²SCAN", "starting_structure": "a calculated one from the Open Quantum Materials Database"}, "values": {"refractive_index_at_long_wavelengths": 1.72, "electronic_permittivity": 2.95, "refractive_index_at_589_nm": 1.74, "refractive_index_at_589_nm_by_polarisation": {"at 20° from c": 1.72, "along b": 1.74, "at 31° from a": 1.75}, "birefringence_at_long_wavelengths": 0.03, "birefringence_at_589_nm": 0.031, "abbe_number": 60, "onset_of_direct_absorption_at_1_per_μm_eV": 6.72, "onset_above_band_gap_eV": 0.48, "onset_of_direct_absorption_at_10_per_μm_eV": 7.61, "direct_absorption_at_589_nm_per_μm": 0, "efficiency_of_an_ideal_solar_cell_0.5_μm_thick_by_direct_absorption_percent": 0.0}, "ground_state": {"method": "r²SCAN", "program": "dft", "energy_above_hull_meV_per_atom": 7, "magnetic_order": "none"}, "notes_on_the_results": {"notes": ["Every transition is moved up by 1.12 eV, which makes the least direct gap 6.24 eV, as in HSE06. That is also its band gap.", "The transition across r²SCAN's least direct gap, at Γ, is weak: its Kane energy 2|p|²/m is 0.07 eV, as a mean over polarisations. The first transition at that point whose mean Kane energy is 1 eV or more lies 1.58 eV higher.", "Direct absorption that is under 1 per μm, but can still matter in a thick piece, begins at the least direct gap of 6.24 eV.", "Some polarisation reaches 1 per μm at 6.61 eV, and at 6.83 eV all of them do, a spread of 0.22 eV. The first polarisation lies at 11° from c and the last along b, 90° apart.", "Up to 13 eV, the mean ε₂, smoothed, has peaks of 4.0 at 9.9 eV and 3.8 at 12.0 eV."]}, "run_times": {"this_property": ["HSE06 single point with band energies (18 atoms, 24 k-points, bands at 4 k-points): 30 s on 16 vCPUs (AMD EPYC).", "r²SCAN single point with independent-particle optics, 2 runs (18 atoms, 81 k-points): 39 s (1 k-point for the optics, 58 empty bands) and 16 min (75 empty bands) on 4 vCPUs (AMD EPYC).", "Together these used 73 vCPU-minutes."]}}